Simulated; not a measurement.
{"formula": "NaMn2CrCl8", "space_group": "P2/m", "property": "effective masses", "method": {"name": "r²SCAN+U without spin–orbit coupling or phonons, as the bare bands' conductivity masses, averaged over each edge's carriers at 300 K", "program": "The DFT code and BoltzTraP2 26.3.1", "known_error": "We have no test on magnets, whose masses depend strongly on the functional and the U."}, "notes": ["A carrier's mass is the harmonic mean over directions.", "The distance to the next band is the least at one k-point, among the states within 0.1 eV of the edge.", "A density-of-states mass is that of one band with both spins which would hold as many carriers.", "The moments are held in their order, which a real crystal may have lost at 300 K. Another order, even of nearly the same energy, can halve or double a heavy mass.", "Values are capped at 50 mₑ. A heavier mass is only rough, and the interpolation's noise can make it far too light.", "These masses can depend strongly on the U, and with the same U two codes differed by a quarter in one of our tests. Real carriers in such a crystal may hop as small polarons, which are left out.", "Coordinates of k are in the reciprocal axes of the conventional cell.", "The remaining notes are on the crystal's structure and ground state.", "In our tests on five chlorides and bromides, the gap in r²SCAN with a U was up to 1.5 eV too narrow.", "r²SCAN+U can choose the wrong magnetic order, or give one to a crystal that really has none."], "values": {"electron_mass_mₑ": 1.2, "electron_masses_by_direction_mₑ": {"at 2° from [10−1]": 0.49, "along [101]": 3.8, "along b": 10}, "electron_density_of_states_mass_mₑ": 1.4, "effective_density_of_conduction_states_at_300_K_per_cm3": 4e+19, "conduction_bottom_at": "zone-boundary point k = (0.5, 0, −0.5)", "distance_to_the_next_conduction_band_of_its_spin_eV": 0.53, "distance_to_the_conduction_bottom_of_the_other_spin_eV": 1.65, "hole_mass_mₑ": 2.5, "hole_masses_by_direction_mₑ": {"along b": 0.96, "at 7° from [10−1]": 8.1, "at 4° from [101]": "over 50"}, "hole_density_of_states_mass_mₑ": 3.3, "effective_density_of_valence_states_at_300_K_per_cm3": 1.5e+20, "valence_top_at": "Γ", "distance_to_the_next_valence_band_of_its_spin_eV": 0.15, "distance_to_the_valence_top_of_the_other_spin_eV": 0.72}, "structure": {"cell": {"a": 5.802, "b": 7.652, "c": 6.055, "beta": 90.74}, "sites": [["Na", "1a", 0, 0, 0], ["Mn", "2l", 0.5, 0.2479, 0.5], ["Cr", "1b", 0, 0.5, 0], ["Cl", "2m", 0.2812, 0, 0.6588], ["Cl", "2n", 0.2565, 0.5, 0.6826], ["Cl", "4o", 0.2271, 0.2799, 0.168]], "relaxed_in": "r²SCAN+U (U = 1.7 eV on Mn and 1 eV on Cr)", "starting_structure": "a calculated one from the Alexandria database"}, "ground_state": {"method": "r²SCAN+U", "program": "dft", "energy_above_hull_meV_per_atom": 57, "magnetic_order": "ferromagnetic"}, "notes_on_the_results": {"notes": ["Holes, whose edge lies at Γ: 0.96 mₑ along b, 8.10 at 7° from [10−1] and 70 at 4° from [101], with a harmonic mean of 2.54. Their density-of-states mass, that of one band with both spins which would hold as many carriers as all their valleys do, is 3.32 mₑ. At the edge's own wavevector, the next band of its spin lies 0.42 eV lower. Among the states within 0.1 eV of the edge, that vertical distance falls to about 0.15 eV. The other spin's edge lies about 0.72 eV lower."]}, "run_times": {"this_property": ["r²SCAN+U single point with band energies, 5 runs (12 atoms, 192 k-points, spin-polarised): from 23 s (bands at 320 k-points) to 67 s (bands at 258 k-points) on 16 vCPUs, summing to 3.9 min.", "BoltzTraP2, band interpolation and Boltzmann transport (12 atoms, 5 bands, 570 irreducible k-points): 7 s on 4 vCPUs (AMD EPYC).", "Together these used 62 vCPU-minutes."]}}